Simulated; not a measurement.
{"formula": "FeSb2O4", "space_group": "Pbam", "property": "relaxed structure and ground state", "method": {"name": "PBEsol", "program": "dft", "in_general": "The crystal is relaxed with density functional theory in a plane-wave PAW code, using PBEsol, a GGA functional, with spin. DFT starts from a learned potential's guess (PET-MAD or PET-OMat) where that lies near the starting structure, and from the starting structure too where the guess goes far. A few collinear magnetic orders are tried wherever a moment survives, and the relaxation keeps the starting symmetry unless such an order lowers it. All this is at 0 K, for perfectly ordered crystals, without zero-point energy, spin–orbit coupling, a Hubbard U or long-range dispersion forces.", "caveats": ["The ground state's runs didn't search the filling of the open d or f shell, so a state of lower energy, perhaps with a gap, may have been missed."]}, "values": {"volume_Å3_per_atom": 14.85, "density_g_per_cm3": 5.81, "formation_energy_eV_per_atom": -1.193, "band_gap_eV": 0.0, "magnetic_order": "antiferromagnetic", "net_spin_moment_μB_per_formula_unit": 0.0, "largest_atomic_spin_moment_μB": 3.3}, "structure": {"cell": {"a": 8.172, "b": 8.847, "c": 5.75}, "sites": [["Fe", "4e", 0, 0, 0.2263], ["Sb", "4g", 0.1462, 0.3293, 0], ["Sb", "4h", 0.1682, 0.6796, 0.5], ["O", "4g", 0.155, 0.1074, 0], ["O", "4h", 0.0926, 0.1426, 0.5], ["O", "8i", 0.1829, 0.8403, 0.2495]], "relaxed_in": "PBEsol", "starting_structure": "a measured one from the Crystallography Open Database", "before_relaxation": {"space_group": "P4_2/mbc", "cell": {"a": 8.59, "c": 5.913}, "sites": [["Fe", "4d", 0, 0.5, 0.25], ["Sb", "8h", 0.1659, 0.1764, 0], ["O", "8g", 0.1794, 0.6794, 0.25], ["O", "8h", 0.1412, 0.3982, 0]]}}, "measured": ["Measured at an unlisted temperature, in space group P4_2/mbc: a = 8.590 Å and c = 5.913 Å (Tschermaks Mineralogische und Petrographische Mitteilungen 22, 236, 1975; COD 9009583). The relaxed volume is 4.7% smaller. The relaxed crystal is less symmetric than the measured one: its cell's shape differs by strains of up to 4.6%, and its atoms are displaced by up to 0.18 Å."], "notes_on_the_results": {"notes": ["Relaxed FeSb₂O₄: space group Pbam, 28 atoms in the primitive cell, 14.85 Å³ per atom, 5.81 g/cm³", "The crystal began in space group P4_2/mbc with 28 atoms in the primitive cell, and lost some of that symmetry.", "Neighbours: Fe has 6 O (2 at 2.05, 2 at 2.06 and 2 at 2.15 Å) and 1 Fe at 2.60 Å [FeO₆ octahedron, angles 79 to 101°]. Sb1 has 3 O (1 at 1.96 and 2 at 2.00 Å) [SbO₃ trigonal pyramid]. Sb2 has 4 O (1 at 1.98, 2 at 2.03 and 1 at 2.65 Å) [SbO₃ trigonal pyramid]. O1 has 1 Sb at 1.96 Å and 2 Fe at 2.05 Å. O2 has 2 Sb at 1.98 and 2.65 Å and 2 Fe at 2.15 Å. O3 has 2 Sb at 2.00 and 2.03 Å and 1 Fe at 2.06 Å. The shortest Fe–Sb distance is 3.41 Å and Sb–Sb 3.51 Å.", "Formation energy: −1.193 eV per atom, from hcp Fe (space group P6_3/mmc, antiferromagnetic in PBEsol, unlike the real metal; PBEsol puts this form 37 meV per atom lower than bcc Fe), rhombohedral Sb (space group R-3m) and O₂ molecules.", "Magnetism: antiferromagnetic, with no net moment. Spins are parallel out to 5.75 Å, and opposed in all of the Fe–Fe pairs at 6.02 Å and in all at 6.56 Å. The spins form alternating (010) layers, 4.4 Å apart. In the usual tetragonal axes of the undistorted crystal, they are (100) layers. The moments within atomic spheres, whose radii are about 0.4 of each atom's shortest bond and so grow with it, are Fe ±3.30, O3 ±0.03, O2 ±0.07, O1 ±0.11 μB.", "This is the lowest state found from 11 collinear starts. On the structure to which parallel spins first relaxed, rougher runs with fewer k-points give the states these energies in meV per Fe, by the share of Fe–Fe pairs that are opposed: this order (none at 2.90 Å and all at 5.98 Å), −12.8; parallel, 0; none at 2.90 Å and half at 5.98 Å, +1.8; half at 2.90 Å and all at 5.98 Å, +67; all at 2.90 Å and none at 5.98 Å, +138. With each relaxed and with the full k-points, this state lies 16.2 meV per Fe below parallel spins. The list leaves out further states, from +69 up.", "Parallel spins gain 13.2 meV per Fe by a distortion that changes the crystal's symmetry, to which an opposed order led, and the comparison allows for that.", "Band gap (PBEsol): none, so it is a metal. Its Fermi level lies about 0.6 eV above a gap of about 0.3 eV, with 4 electrons between them for every 28 atoms. The density of states at the Fermi level, averaged over about 0.1 eV, is 0.34 per eV per atom."]}, "run_times": {"this_calculation": ["The learned potential PET-OMat, first guess at the structure, which DFT may not use (28 atoms): 13 s on 4 vCPUs (AMD EPYC).", "PBEsol single point, 11 runs (28 atoms): from 11 s (54 k-points, light settings) to 65 s (54 k-points, spin-polarised, light settings) on 4 vCPUs, summing to 5.2 min.", "PBEsol single point, 16 runs (spin-polarised): from 13 s (56 atoms, 36 k-points, light settings) to 3.5 min (56 atoms, 108 k-points) on 16 vCPUs, summing to 14 min.", "PBEsol relaxation, 5 runs: from 20 s (28 atoms, 90 k-points, spin-polarised, 8 steps) to 3.8 min (56 atoms, 54 k-points, spin-polarised, 10 steps) on 16 vCPUs, summing to 9.5 min.", "PBEsol single point with band energies (28 atoms, 210 k-points, bands at 171 k-points, spin-polarised): 2.3 min on 16 vCPUs (Intel Xeon).", "Together these used 7.1 vCPU-hours."]}}